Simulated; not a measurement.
{"formula": "Pb2ZrTiO6", "space_group": "P4mm", "property": "Seebeck coefficient against doping and temperature", "of": {"carriers": "electrons"}, "method": {"name": "Boltzmann equation at a constant relaxation time, on r²SCAN's bands with spin–orbit coupling", "program": "The DFT code and BoltzTraP2 26.3.1"}, "notes": ["BoltzTraP2 interpolated the bands from 639 k-points that symmetry leaves distinct, and misses further points near the edges by about 2 meV.", "Each mass is that of one parabolic band with as many electrons and the same conductivity or Seebeck coefficient.", "The values without an axis are for grains of all orientations side by side.", "While one sign of carrier conducts, the coefficient depends on how the relaxation time changes with energy, and not on its length. The second set of values has scattering in proportion to the density of states, which in doped crystals missed measurements by more, nearly always falling short, and sometimes had the wrong sign.", "The highest power factor is sought among the dopings of 10¹⁷ to 10²¹ per cm³ that give the coefficient the carriers' own sign, and leave the Fermi level within 0.5 eV of the gap.", "Doping only moves the Fermi level in the static crystal's bands, which is crude at 10²¹ per cm³. Phonon drag and polarons are left out, and whether the crystal can be so doped or so heated isn't calculated.", "The remaining notes are on the crystal's structure and ground state.", "The gap in r²SCAN is typically 20 to 30% too narrow, by our tests.", "With spin–orbit coupling a gap in r²SCAN is usually too narrow, so it needn't be nearer the real one than the gap without."], "caution": "Some of these results are doubtful; see the notes after them.", "structure": {"cell": {"a": 5.646, "c": 4.325}, "sites": [["Pb", "2c", 0.5, 0, 0], ["Zr", "1a", 0, 0, 0.4383], ["Ti", "1b", 0.5, 0.5, 0.4484], ["O", "1a", 0, 0, 0.8945], ["O", "1b", 0.5, 0.5, 0.8512], ["O", "4d", 0.2583, 0.2583, 0.3533]], "relaxed_in": "r²SCAN", "starting_structure": "a calculated one from the Materials Project"}, "values": {"net_doping_per_cm3": [1e+18, 1e+19, 1e+20, 1e+21], "seebeck_coefficient_microvolt_per_K": {"300 K": [-397, -214, -137, -60], "600 K": [-597, -404, -242, -108], "900 K": [-694, -497, -309, -143]}, "seebeck_coefficient_with_scattering_by_density_of_states_microvolt_per_K": {"300 K": [-328, -135, 15, -35], "600 K": [-448, -253, -78, -32], "900 K": [-537, -340, -153, -44]}, "seebeck_coefficient_by_axis_microvolt_per_K": {"a": {"300 K": [-414, -236, -174, -62], "600 K": [-633, -439, -268, -110], "900 K": [-713, -516, -324, -145]}, "c": {"300 K": [-377, -188, -61, -49], "600 K": [-519, -325, -161, -90], "900 K": [-625, -429, -247, -131]}}, "conductivity_over_relaxation_time_1e18_per_ohm_m_s": {"300 K": [0.061, 0.58, 3.8, 25], "600 K": [0.036, 0.36, 3.1, 23], "900 K": [0.027, 0.27, 2.6, 21]}, "conductivity_over_relaxation_time_by_axis_1e18_per_ohm_m_s": {"a": {"300 K": [0.048, 0.47, 3.8, 33], "600 K": [0.037, 0.37, 3.5, 30], "900 K": [0.032, 0.32, 3.1, 27]}, "c": {"300 K": [0.087, 0.81, 3.7, 8.9], "600 K": [0.034, 0.33, 2.3, 8.9], "900 K": [0.018, 0.18, 1.5, 8.5]}}, "fermi_level_above_the_conduction_band_bottom_eV": {"300 K": [-0.06, 0.01, 0.11, 0.24], "600 K": [-0.2, -0.08, 0.05, 0.23], "900 K": [-0.39, -0.21, -0.03, 0.2]}, "conductivity_mass_in_electron_masses": {"300 K": [0.46, 0.48, 0.74, 1.1], "600 K": [0.77, 0.79, 0.91, 1.2], "900 K": [1.0, 1.0, 1.1, 1.3]}, "seebeck_mass_in_electron_masses": {"300 K": [0.47, 0.5, 1.2, 2.0], "600 K": [1.1, 1.2, 1.5, 2.0], "900 K": [1.6, 1.6, 1.7, 1.9]}, "highest_power_factor_over_relaxation_time_1e10_W_per_m_K2_s": {"300 K": 12, "600 K": 29, "900 K": 43}, "doping_at_that_power_factor_per_cm3": {"300 K": 4e+20, "600 K": 6e+20, "900 K": 8e+20}, "seebeck_coefficient_at_that_power_factor_microvolt_per_K": {"300 K": -104, "600 K": -141, "900 K": -159}, "gap_of_these_bands_eV": 2.63}, "ground_state": {"method": "r²SCAN", "program": "dft", "energy_above_hull_meV_per_atom": 21, "magnetic_order": "none"}, "notes_on_the_results": {"notes": ["The bands have a gap of 2.63 eV, against a gap of 2.80 eV without spin–orbit coupling.", "Within 0.3 eV of their bottom, the conduction bands have minima at Z (one valley) and at Z (one valley, 0.14 eV higher). Valleys with a barrier of under 15 meV between them count as one.", "The remaining notes are on the crystal's structure and ground state.", "The crystal's relaxation began in space group P1 with 10 atoms in the primitive cell, and ended within 0.03 Å of the higher symmetry of space group P4mm."], "on_the_method": {"known_error": "In our only tests with gaps over 1 eV in r²SCAN, on three oxides and TiCoSb, whose gaps reach 2.2 eV, it fell short of all 14 measured coefficients, typically by a third."}}, "run_times": {"this_property": ["r²SCAN+SOC single point with band energies, 3 runs (10 atoms, 64 k-points): from 41 s (bands at 141 k-points) to 56 s (bands at 226 k-points) on 16 vCPUs (AMD EPYC), summing to 2.5 min.", "BoltzTraP2, band interpolation and Boltzmann transport (10 atoms, 14 bands, 639 irreducible k-points): 16 s on 4 vCPUs (AMD EPYC).", "BoltzTraP2, band interpolation and search for valleys (10 atoms, 14 bands, 639 irreducible k-points): 9 s on 4 vCPUs (AMD EPYC).", "Together these used 41 vCPU-minutes."]}}